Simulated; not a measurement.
{"formula": "Mg2RhIrO8", "space_group": "Cmmm", "property": "magnetic ground state among collinear orders", "method": {"name": "r²SCAN", "program": "dft", "known_error": "On oxides and halides that come out as metals without a U in our tests, it told rightly whether a magnet has a net moment or is an antiferromagnet in 25 of 44, and gave moments to 32 of 38 that have no magnetic order. Its competing phases and elements may have used any of our builds. Put on one zero, their energies agreed within 0.13 meV per atom in nine of ten, but about one magnetic run in fifty ended in another state."}, "notes": ["The moments are spins alone, and a site's is that within a sphere whose radius is about 0.4 of its atom's shortest bond. That holds only a third to three quarters of a 4d or 5d ion's spin.", "A label such as O1 counts that element's sites, in the structure's order.", "The values with spin–orbit coupling rest on a further run, with no atom moved and the spins started along c. All the others leave it out.", "The polarisation is averaged over about 0.1 eV.", "Without a U, r²SCAN can turn an insulating oxide or halide with moments into a metal.", "The magnetic orders were compared without spin–orbit coupling, which is strong on Rh, and can change which is lowest.", "r²SCAN can give a metal moments that are too large, or that the real one lacks, and can choose the wrong order."], "caution": "Some of these results are doubtful; see the notes after them.", "structure": {"cell": {"a": 6.406, "b": 6.575, "c": 6.143}, "sites": [["Mg", "4k", 0, 0, 0.2458], ["Rh", "2b", 0.5, 0, 0], ["Ir", "2c", 0.5, 0, 0.5], ["O", "4g", 0.2116, 0, 0], ["O", "4h", 0.2158, 0, 0.5], ["O", "8n", 0, 0.3124, 0.2559]], "relaxed_in": "r²SCAN", "starting_structure": "a calculated one from the Alexandria database"}, "values": {"magnetic_order": "ferromagnetic", "kind_of_order_is_decided_in_this_method": false, "net_moment_μB_per_formula_unit": 2.0, "magnetisation_T": 0.18, "site_moments_μB": {"Rh": 0.73, "Ir": 0.05, "O1": 0.37, "O2": 0.07}, "spin_polarisation_at_fermi_level_percent": 66, "with_spin_orbit": {"sizes_of_spin_moments_μB": {"Rh": 0.72, "O": {"from": 0.01, "to": 0.37}}, "net_spin_moment_μB_per_formula_unit": 1.97}, "without_it_on_the_same_k_points": {"sizes_of_spin_moments_μB": {"Rh": 0.73, "O": {"from": 0.02, "to": 0.37}}, "net_spin_moment_μB_per_formula_unit": 2.0}, "list_of_orders": [{"order": "parallel spins", "energy_meV_per_magnetic_atom": 0}, {"order": "spins opposed in all of the Rh–Rh pairs at 4.59 Å and all at 6.14 Å", "energy_meV_per_magnetic_atom": 4.4}, {"order": "spins opposed in none of the Rh–Rh pairs at 4.59 Å and all at 6.14 Å", "energy_meV_per_magnetic_atom": 4.4}, {"order": "spins opposed in half of the Rh–Rh pairs at 4.59 Å and all at 6.14 Å", "energy_meV_per_magnetic_atom": 4.6}]}, "ground_state": {"method": "r²SCAN", "program": "dft", "energy_above_hull_meV_per_atom": 100}, "notes_on_the_results": {"notes": ["By their coarse meshes of k-points, the list's energies can be several meV off.", "The magnetic order is undecided, since the lowest states are too close to rank with confidence. One of them has opposed spins and no net moment, and the values are for another.", "This is the lowest state found from ten collinear starts. The list's distances and energies, per Rh, are from rougher runs with fewer k-points, on the structure relaxed from parallel spins. With the two compared states relaxed and with the full k-points, the best other state lies 3.6 meV per Rh higher. The list leaves out further states, from +6.1 up.", "The minority spin has a gap of 0.13 eV, with the Fermi level within 0.05 eV of its upper edge."]}}